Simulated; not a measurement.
{"formula": "Ca2Ga2Ge", "space_group": "C2/m", "property": "plasma frequency and Fermi velocity", "method": {"name": "r²SCAN", "program": "The DFT code and BoltzTraP2 26.3.1", "known_error": "In our tests on 28 metals, its plasma frequencies missed the measured ones by 13% in the median and were mostly too high, most of all in the magnets Fe and FeSn, at 1.7 and 2.6 times the measured."}, "notes": ["BoltzTraP2 interpolated the bands from 2008 irreducible k-points. The sums over the Fermi surface are at 300 K, without spin–orbit coupling. The plasma frequency is Drude's, unscreened. All electrons are taken to have one mean free path λ, which isn't calculated. Correlations that make electrons heavier are left out."], "structure": {"cell": {"a": 10.598, "b": 4.58, "c": 10.625, "beta": 117.14}, "sites": [["Ca", "4i", -0.0004, 0, 0.1758], ["Ca", "4i", 0.1834, 0, 0.6071], ["Ga", "4i", 0.3546, 0, 0.9496], ["Ga", "4i", 0.4764, 0, 0.6096], ["Ge", "4i", 0.2849, 0, 0.1591]], "relaxed_in": "r²SCAN", "starting_structure": "a calculated one from the Alexandria database"}, "values": {"plasma_frequency_eV": 2.05, "rms_fermi_velocity_1e5_m_per_s": 3.73, "resistivity_times_mean_free_path_1e-16_ohm_m2": 46.9, "lowest_plasma_frequency_eV": 1.53, "highest_plasma_frequency_eV": 2.54, "resistivity_times_mean_free_path_along_best_axis_1e-16_ohm_m2": 32.5, "resistivity_times_mean_free_path_along_worst_axis_1e-16_ohm_m2": 74.4}, "ground_state": {"method": "r²SCAN", "program": "dft", "energy_above_hull_meV_per_atom": 131, "magnetic_order": "none"}, "notes_on_the_results": {"notes": ["The plasma frequency is 2.54 eV along b, 1.96 at 9° from c and 1.53 at 9° from the normal to the bc plane, with a root mean square of 2.05. On their own k-mesh, these sums have 0.27 states per eV and atom at the Fermi level.", "The resistivity times λ is 32.5 × 10⁻¹⁶ Ω m² along b, 50.8 at 13° from c and 74.4 at 13° from the normal to the bc plane, with a harmonic mean of 46.9."]}, "run_times": {"this_property": ["r²SCAN single point with band energies, 7 runs (10 atoms, 240 k-points): from 15 s (bands at 320 k-points) to 74 s (bands at 2,008 k-points) on 16 vCPUs, summing to 3.5 min.", "BoltzTraP2, band interpolation and Boltzmann transport, 4 runs (10 atoms, 6 bands): from 3 s (116 irreducible k-points) to 23 s (2,008 irreducible k-points) on 4 vCPUs (AMD EPYC), summing to 35 s.", "Together these used 58 vCPU-minutes."]}}